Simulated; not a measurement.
{"formula": "Na2InPaTe4", "space_group": "P2/m", "property": "magnetic ground state among collinear orders", "method": {"name": "r²SCAN+rVV10", "program": "dft", "known_error": "On compounds of Ce, Yb and the actinides in our tests, it told rightly whether a magnet has a net moment or is an antiferromagnet in 29 of 41, and gave moments to 30 of 43 that have no magnetic order. Its competing phases and elements may have used any of our builds. Put on one zero, their energies agreed within 0.13 meV per atom in nine of ten, but about one magnetic run in fifty ended in another state."}, "notes": ["The moments are spins alone, and a site's is that within a sphere whose radius is about 0.4 of its atom's shortest bond.", "The values with spin–orbit coupling rest on a further run, with no atom moved and the spins started along c. All the others leave it out.", "Few compounds of Pa have been made, so a missing competing phase is likelier than usual.", "A partly filled 5f shell has several states in r²SCAN, and a calculation can end in one that is up to 0.1 eV per atom above the lowest, with another gap and another ranking of the magnetic orders. In our tests, r²SCAN's volumes for metals with moments on uranium, plutonium or americium ran from 6% too small to 15% too large.", "DFT can miss strong correlation in the 5f bands of protactinium, so the real states at the Fermi level may be quite different.", "r²SCAN+rVV10 can give a metal moments that are too large, or that the real one lacks, and can choose the wrong order."], "caution": "Some of these results are doubtful; see the notes after them.", "structure": {"cell": {"a": 7.7, "b": 4.367, "c": 7.921, "beta": 108.48}, "sites": [["Na", "1a", 0, 0, 0], ["Na", "1f", 0, 0.5, 0.5], ["In", "1e", 0.5, 0.5, 0], ["Pa", "1g", 0.5, 0, 0.5], ["Te", "2m", 0.2682, 0, 0.7475], ["Te", "2n", 0.2625, 0.5, 0.258]], "relaxed_in": "r²SCAN+rVV10", "starting_structure": "a calculated one from the Alexandria database"}, "values": {"magnetic_order": "antiferromagnetic", "kind_of_order_is_decided_in_this_method": false, "net_moment_μB_per_formula_unit": 0.0, "site_moments_μB": {"In": [0.06, -0.06], "Pa": [0.88, -0.88]}, "with_spin_orbit": {"sizes_of_spin_moments_μB": {"Pa": 0.75}}, "without_it_on_the_same_k_points": {"sizes_of_spin_moments_μB": {"Pa": 0.85}}, "list_of_orders": [{"order": "the ground state's order (spins opposed in none of the Pa–Pa pairs at 4.37 Å, all at 7.70 Å and none at 7.92 Å)", "energy_meV_per_magnetic_atom": -2.0}, {"order": "parallel spins", "energy_meV_per_magnetic_atom": 0}, {"order": "spins opposed in none of the Pa–Pa pairs at 4.37 Å, none at 7.70 Å and all at 7.92 Å", "energy_meV_per_magnetic_atom": 5.4}, {"order": "spins opposed in none of the Pa–Pa pairs at 4.37 Å, all at 7.70 Å and all at 7.92 Å", "energy_meV_per_magnetic_atom": 8.0}, {"order": "spins opposed in all of the Pa–Pa pairs at 4.37 Å, none at 7.70 Å and none at 7.92 Å", "energy_meV_per_magnetic_atom": 72}]}, "ground_state": {"method": "r²SCAN+rVV10", "program": "dft", "energy_above_hull_meV_per_atom": 64}, "notes_on_the_results": {"notes": ["By their coarse meshes of k-points, the list's energies can be several meV off.", "The moments on protactinium are the spins alone, without the orbital moment, which opposes the spin and is usually as large or larger. The real moments on protactinium, and their order, may be quite different, and in many such metals they vanish.", "The magnetic order is undecided, since the lowest states are too close to rank with confidence. One of them has a net moment of 1.1 μB per formula unit, and the values are for another. Spins are parallel out to 4.37 Å, and opposed in all of the Pa–Pa pairs at 7.70 Å and in none at 7.92 Å. The spins form alternating (100) layers, 7.3 Å apart.", "This is the lowest state found from ten collinear starts. The list's distances and energies, per Pa, are from rougher runs with fewer k-points, on the structure relaxed from parallel spins. With the full k-points, and relaxed only where that promised a gain, this state lies 3.2 meV per Pa below parallel spins. Relaxing this order promised next to no gain, so its structure is the one to which the parallel start relaxed. The list leaves out further states, from +46 up."]}}